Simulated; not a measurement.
{"formula": "C22H32F12N8P2Pd", "space_group": "P-1", "property": "electric field gradients and quadrupole couplings", "method": {"name": "r²SCAN+rVV10", "program": "dft", "known_error": "In our tests on 74 crystals, 83 quadrupole couplings of various elements lay typically 10% from the measured ones, and within 25% four times in five, though small ones can be far off."}, "notes": ["The gradients are for atoms at rest. Vzz is the tensor's principal value of largest size. A coupling is the size of eQVzz/h, for the isotope's tabulated quadrupole moment Q (Stone, IAEA, INDC(NDS)-0833, 2021). A site's number counts its element's sites in the structure's order.", "Our tests had no ²H, and no ¹⁴N in a molecule. Where water or a CH₃, NH₃ or NH₄ group turns, a measured coupling is an average, and can be far smaller.", "The remaining notes are on the crystal's structure and ground state.", "In a crystal of molecules, the gap in r²SCAN+rVV10 was typically 35 to 45% narrower than by G₀W₀ in our tests."], "caution": "Some of these results are doubtful; see the notes after them.", "structure": {"cell": {"a": 7.629, "b": 9.774, "c": 10.922, "alpha": 62.3, "beta": 76.76, "gamma": 92.08}, "sites": [["N", "2i", 0.0776, 0.6722, 0.1279], ["N", "2i", 0.1235, 0.8001, 0.2587], ["N", "2i", 0.1603, 0.7705, 0.8986], ["N", "2i", 0.2528, 0.0367, 0.1708], ["H", "2i", 0.0529, 0.1771, 0.2905], ["H", "2i", 0.0484, 0.5596, 0.348], ["H", "2i", 0.1258, 0.3273, 0.7068], ["H", "2i", 0.1223, 0.7208, 0.6731], ["H", "2i", 0.1326, 0.9206, 0.5537], ["H", "2i", 0.1826, 0.9944, 0.7326], ["H", "2i", 0.178, 0.4533, 0.1855], ["H", "2i", 0.2106, 0.2641, 0.0489], ["H", "2i", 0.2804, 0.5793, 0.8875], ["H", "2i", 0.2515, 0.6891, 0.4308], ["H", "2i", 0.3478, 0.8859, 0.698], ["H", "2i", 0.3992, 0.2463, 0.1203], ["H", "2i", 0.3724, 0.1769, 0.8771], ["H", "2i", 0.4127, 0.994, 0.321], ["H", "2i", 0.4379, 0.8424, 0.0513], ["H", "2i", 0.5026, 0.345, 0.8531], ["Pd", "1a", 0, 0, 0], ["C", "2i", 0.0195, 0.6672, 0.2667], ["C", "2i", 0.0786, 0.8021, 1.0038], ["C", "2i", 0.0934, 0.832, 0.667], ["C", "2i", 0.1322, 0.9481, 0.153], ["C", "2i", 0.1597, 0.5618, 0.1008], ["C", "2i", 0.2035, 0.88, 0.7439], ["C", "2i", 0.2105, 0.6236, 0.9557], ["C", "2i", 0.2358, 0.7957, 0.3426], ["C", "2i", 0.3258, 0.2019, 0.068], ["C", "2i", 0.3172, 0.9456, 0.2869], ["C", "2i", 0.4482, 0.2216, 0.9283], ["P", "2i", 0.393, 0.313, 0.4364], ["F", "2i", 0.185, 0.223, 0.493], ["F", "2i", 0.3166, 0.4767, 0.3959], ["F", "2i", 0.3837, 0.2861, 0.5949], ["F", "2i", 0.4034, 0.3396, 0.2757], ["F", "2i", 0.3996, 0.5947, 0.624], ["F", "2i", 0.4673, 0.1494, 0.4749]], "relaxed_in": "r²SCAN+rVV10", "starting_structure": "a measured one from the Crystallography Open Database"}, "values": {"sites": {"N1": {"Vzz_1e21_V_per_m2": -5.64, "asymmetry": 0.24, "Vzz_axis": "at 86° to its shortest bond (to C)", "isotope": "14N", "quadrupole_coupling_size_MHz": 2.79, "highest_NQR_line_MHz": 2.26}, "N2": {"Vzz_1e21_V_per_m2": -5.63, "asymmetry": 0.25, "Vzz_axis": "at 86° to its shortest bond (to C)", "isotope": "14N", "quadrupole_coupling_size_MHz": 2.78, "highest_NQR_line_MHz": 2.26}, "N3": {"Vzz_1e21_V_per_m2": -4.24, "asymmetry": 0.24, "Vzz_axis": "at 87° to its shortest bond (to C)", "isotope": "14N", "quadrupole_coupling_size_MHz": 2.1, "highest_NQR_line_MHz": 1.7}, "N4": {"Vzz_1e21_V_per_m2": -4.58, "asymmetry": 0.14, "Vzz_axis": "at 86° to its shortest bond (to C)", "isotope": "14N", "quadrupole_coupling_size_MHz": 2.26, "highest_NQR_line_MHz": 1.78}, "H1": {"Vzz_1e21_V_per_m2": 2.86, "asymmetry": 0.02, "isotope": "2H", "quadrupole_coupling_size_MHz": 0.197, "highest_NQR_line_MHz": 0.149}, "H2": {"Vzz_1e21_V_per_m2": 2.66, "asymmetry": 0.09, "isotope": "2H", "quadrupole_coupling_size_MHz": 0.184, "highest_NQR_line_MHz": 0.142}, "H3": {"Vzz_1e21_V_per_m2": 2.56, "asymmetry": 0.05, "isotope": "2H", "quadrupole_coupling_size_MHz": 0.177, "highest_NQR_line_MHz": 0.135}, "H4": {"Vzz_1e21_V_per_m2": 2.81, "asymmetry": 0.03, "isotope": "2H", "quadrupole_coupling_size_MHz": 0.194, "highest_NQR_line_MHz": 0.147}, "H5": {"Vzz_1e21_V_per_m2": 2.82, "asymmetry": 0.02, "isotope": "2H", "quadrupole_coupling_size_MHz": 0.195, "highest_NQR_line_MHz": 0.147}, "H6": {"Vzz_1e21_V_per_m2": 2.71, "asymmetry": 0.07, "isotope": "2H", "quadrupole_coupling_size_MHz": 0.188, "highest_NQR_line_MHz": 0.144}, "H7": {"Vzz_1e21_V_per_m2": 2.9, "asymmetry": 0.11, "isotope": "2H", "quadrupole_coupling_size_MHz": 0.201, "highest_NQR_line_MHz": 0.156}, "H8": {"Vzz_1e21_V_per_m2": 2.72, "asymmetry": 0.07, "isotope": "2H", "quadrupole_coupling_size_MHz": 0.188, "highest_NQR_line_MHz": 0.144}, "H9": {"Vzz_1e21_V_per_m2": 2.9, "asymmetry": 0.11, "isotope": "2H", "quadrupole_coupling_size_MHz": 0.201, "highest_NQR_line_MHz": 0.156}, "H10": {"Vzz_1e21_V_per_m2": 2.92, "asymmetry": 0.1, "isotope": "2H", "quadrupole_coupling_size_MHz": 0.202, "highest_NQR_line_MHz": 0.156}, "H11": {"Vzz_1e21_V_per_m2": 2.74, "asymmetry": 0.06, "isotope": "2H", "quadrupole_coupling_size_MHz": 0.19, "highest_NQR_line_MHz": 0.145}, "H12": {"Vzz_1e21_V_per_m2": 2.68, "asymmetry": 0.08, "isotope": "2H", "quadrupole_coupling_size_MHz": 0.185, "highest_NQR_line_MHz": 0.142}, "H13": {"Vzz_1e21_V_per_m2": 2.76, "asymmetry": 0.03, "isotope": "2H", "quadrupole_coupling_size_MHz": 0.191, "highest_NQR_line_MHz": 0.144}, "H14": {"Vzz_1e21_V_per_m2": 2.98, "asymmetry": 0.09, "isotope": "2H", "quadrupole_coupling_size_MHz": 0.206, "highest_NQR_line_MHz": 0.159}, "H15": {"Vzz_1e21_V_per_m2": 2.79, "asymmetry": 0.03, "isotope": "2H", "quadrupole_coupling_size_MHz": 0.193, "highest_NQR_line_MHz": 0.146}, "H16": {"Vzz_1e21_V_per_m2": 2.78, "asymmetry": 0.03, "isotope": "2H", "quadrupole_coupling_size_MHz": 0.192, "highest_NQR_line_MHz": 0.146}, "Pd": {"Vzz_1e21_V_per_m2": null}, "C1": {"Vzz_1e21_V_per_m2": -3.92, "asymmetry": 0.8}, "C2": {"Vzz_1e21_V_per_m2": -3.63, "asymmetry": 0.27}, "C3": {"Vzz_1e21_V_per_m2": 0.91, "asymmetry": 0.37}, "C4": {"Vzz_1e21_V_per_m2": -3.56, "asymmetry": 0.23}, "C5": {"Vzz_1e21_V_per_m2": -2.58, "asymmetry": 0.49}, "C6": {"Vzz_1e21_V_per_m2": 3.97, "asymmetry": 0.23}, "C7": {"Vzz_1e21_V_per_m2": -2.27, "asymmetry": 0.59}, "C8": {"Vzz_1e21_V_per_m2": -2.65, "asymmetry": 0.47}, "C9": {"Vzz_1e21_V_per_m2": 3.7, "asymmetry": 0.19}, "C10": {"Vzz_1e21_V_per_m2": -2.36, "asymmetry": 0.61}, "C11": {"Vzz_1e21_V_per_m2": 1.01, "asymmetry": 0.34}, "P": {"Vzz_1e21_V_per_m2": 0.21, "asymmetry": 0.91}, "F1": {"Vzz_1e21_V_per_m2": 19.0, "asymmetry": 0.01}, "F2": {"Vzz_1e21_V_per_m2": 19.0, "asymmetry": 0.03}, "F3": {"Vzz_1e21_V_per_m2": 19.1, "asymmetry": 0.03}, "F4": {"Vzz_1e21_V_per_m2": 18.7, "asymmetry": 0.02}, "F5": {"Vzz_1e21_V_per_m2": 19.3, "asymmetry": 0.03}, "F6": {"Vzz_1e21_V_per_m2": 18.9, "asymmetry": 0.02}}}, "ground_state": {"method": "r²SCAN+rVV10", "program": "dft", "energy_above_hull_meV_per_atom": 193, "magnetic_order": "none"}, "notes_on_the_results": {"notes": ["In 10²¹ V/m², Vzz comes out as +17.8 (asymmetry 0.13) at Pd. That isn't given as a value, since it's what is left of large parts that cancel, on which our codes have disagreed.", "By Löwdin's projections, N1's p orbital along the axis of Vzz holds 1.49 electrons, and the two across it 1.19 each on average; N2's p orbital along the axis of Vzz holds 1.48 electrons, and the two across it 1.19 each on average; N4's p orbital along the axis of Vzz holds 1.45 electrons, and the two across it 1.19 each on average. These counts move charge from anions to cations, so they compare only between sites with like neighbours, and to about 0.03 electron. In our tests such counts followed large changes of a gradient, but not always those of about 10%.", "Where the asymmetry is near 1, Vzz's sign and axis say little.", "The remaining notes are on the crystal's structure and ground state.", "Its volume ends 10% smaller than in the measured structure from which it began. The calculation leaves out thermal and zero-point expansion."]}, "run_times": {"this_property": ["r²SCAN+rVV10 single point with electric field gradients (77 atoms, 72 k-points): 56 s on 16 vCPUs (Intel Xeon).", "r²SCAN+rVV10 single point (77 atoms, 72 k-points): 1.8 min on 16 vCPUs (Intel Xeon).", "Together these used 43 vCPU-minutes."]}}